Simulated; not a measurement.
{"formula": "Zr3NiAu2Al3", "space_group": "P-62m", "property": "relaxed structure and formation energy", "method": {"name": "r²SCAN", "program": "our DFT code", "known_error": "On alloys and other crystals with few anions or none in our tests, it missed measured formation enthalpies by 0.05 eV per atom and volumes by 1.5% on average. Its competing phases and elements may have used one too. Put on one zero, their energies agreed within 0.13 meV per atom in nine of ten, but about one magnetic run in fifty ended in another state."}, "notes": ["A learned potential took the relaxation's first steps, and DFT finished it. No distortion of lower symmetry was looked for, except any that an order of spins or orbitals brings, so the crystal may be unstable against one.", "The values with spin–orbit coupling rest on a further run, with no atom moved. All the others leave it out. In our tests on six compounds, our DFT code and VASP differed by 0.01 eV per atom on average in the coupling's effect on the formation energy.", "The hull is built from a list of measured and predicted phases of these elements, in the same method. Most of those were relaxed by a learned potential and then loosely by DFT, which in a few left the potential's cell as it was.", "In our tests the cohesive energies of 22 transition metals missed by 0.4 eV per atom on average, and a compound carries its elements' errors in proportion.", "The states at the Fermi level are averaged over about 0.1 eV.", "The formation energy is relative to ω-Zr (lower in r²SCAN than its usual form), ferromagnetic fcc Ni, fcc Au and fcc Al.", "Our list of phases has no other structure of this formula, so none was compared."], "values": {"formation_energy_eV_per_atom": -0.721, "energy_above_hull_meV_per_atom": 0, "cohesive_energy_eV_per_atom": 5.09, "band_gap_eV": 0.0, "states_at_fermi_level_per_eV_per_atom": 0.35, "unenhanced_sommerfeld_coefficient_mJ_per_K2_per_mol_of_atoms": 0.82, "density_g_per_cm3": 8.44, "volume_Å3_per_atom": 17.65, "magnetic_order": "none", "formation_energy_with_spin_orbit_eV_per_atom": -0.754, "band_gap_with_spin_orbit_eV": 0.0, "states_at_fermi_level_with_spin_orbit_per_eV_per_atom": 0.38, "dimensions_of_bonding": 3, "is_polar": false, "nearest_neighbours_Å": {"Ni–Al": 2.57, "Au–Al": 2.63, "Zr–Ni": 2.68}, "neighbours": {"Zr": "1 Ni at 2.68 Å, 4 Au at 2.89 Å, 6 Al (4 at 3.09 and 2 at 3.18 Å) and 4 Zr at 3.57 Å", "Ni": "6 Al at 2.57 Å and 3 Zr at 2.68 Å", "Au": "3 Al at 2.63 Å and 6 Zr at 2.89 Å", "Al": "2 Ni at 2.57 Å, 2 Au at 2.63 Å, 2 Al at 2.76 Å and 6 Zr (4 at 3.09 and 2 at 3.18 Å)"}, "shortest_distances_of_other_pairs_Å": {"Au–Au": 3.89}, "lowest_mixture_of_other_formulas": [{"formula": "ZrAuAl", "space_group": "Pnma", "share_of_atoms": 0.667, "formation_energy_eV_per_atom": -0.689, "structure_is_from": "Alexandria"}, {"formula": "ZrNiAl", "space_group": "P-62m", "share_of_atoms": 0.333, "formation_energy_eV_per_atom": -0.677, "structure_is_from": "the Materials Project"}], "energy_above_that_mixture_meV_per_atom": -36}, "structure": {"cell": {"a": 6.736, "c": 4.044}, "sites": [["Zr", "3f", 0.3984, 0, 0], ["Ni", "1a", 0, 0, 0], ["Au", "2d", "1/3", "2/3", 0.5], ["Al", "3g", 0.7633, 0, 0.5]], "relaxed_in": "r²SCAN", "before_relaxation": {"source": "a calculated one from the Open Quantum Materials Database", "space_group": "P-62m", "cell": {"a": 6.788, "c": 4.062}, "sites": [["Zr", "3f", 0.3965, 0, 0], ["Ni", "1a", 0, 0, 0], ["Au", "2d", "1/3", "2/3", 0.5], ["Al", "3g", 0.7628, 0, 0.5]]}}, "notes_on_the_results": {"notes": ["The relaxed crystal is itself among the listed phases, one from OQMD.", "No lower state came from starting with parallel spins."]}, "run_times": {"relaxation_and_ground_state": ["The learned potential PET-OMat, first guess at the structure, which DFT may not use (9 atoms): 9 s on 4 vCPUs (AMD EPYC).", "Our DFT code, r²SCAN single point, 5 runs (9 atoms): from 11 s (243 k-points, light settings) to 26 s (768 k-points) on 4 vCPUs (AMD EPYC), summing to 99 s.", "Our DFT code, r²SCAN relaxation (9 atoms, 360 k-points, 5 steps): 34 s on 4 vCPUs (AMD EPYC).", "Our DFT code, r²SCAN single point with band energies (9 atoms, 360 k-points, bands at 134 k-points): 11 s on 16 vCPUs (AMD EPYC).", "Our DFT code, r²SCAN single point with density of states (9 atoms, 175 k-points, 1,400-point k-mesh for the density of states): 21 s on 4 vCPUs (AMD EPYC).", "Our DFT code, r²SCAN+SOC single point with density of states (9 atoms, 175 k-points, 1,400-point k-mesh for the density of states): 25 s on 16 vCPUs (AMD EPYC).", "Together these used 20 vCPU-minutes."]}}